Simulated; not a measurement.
{"formula": "Cs3LaBr6", "space_group": "C2/c", "property": "surface energy and band edges", "of": {"face": "(1 0 0)", "terminations": ["1.5 Cs (out of 2 Cs), with 2 Br at 0.37 Å beneath it as cut", "0.5 Cs (out of 2 Cs), with 3 Br at 2.72 Å, Cs at 3.02 Å, La at 4.39 Å, Cs at 5.77 Å, 3 Br at 6.06 Å, 2 Cs at 8.82 Å and 2 Br at 9.20 Å beneath it as cut"]}, "method": {"name": "r²SCAN+rVV10 on a slab, with HSE06 for the band edges that are marked so", "program": "dft", "known_error": "In our tests on ten faces, ionisation energies were on average 0.4 eV off in HSE06 and 0.8 in r²SCAN, and up to 1.1 and 1.7 too low (MgO), and seven faces' affinities 0.3 and 0.4 eV off on average, and up to 0.9 and 1.2; the surface energy is untested."}, "notes": ["The cut shares one plane's atoms unevenly between the two sides, and a face that ends in a whole plane can have very different values.", "The cut breaks 15.4 Cs–Br (3.51 to 4.11 Å) bonds per nm², for the two new faces together.", "The slab's two sides differ, so its energy and stress are their means, and any pair of numbers is in the order of the terminations.", "The slab is bare and stoichiometric. A learned potential (PET-OMat) chose its cut and starting positions, from which r²SCAN+rVV10 relaxed it, with its middle held. A reconstruction may have been missed.", "The remaining notes are on the crystal's structure and ground state.", "The gap of a halide in r²SCAN+rVV10 is typically 25 to 35% too narrow, by our tests."], "caution": "Some of these results are doubtful; see the notes after them.", "values": {"mean_surface_energy_J_per_m2": 0.24, "ionisation_energy_eV": [5.48, 5.24], "electron_affinity_eV": [1.08, 0.84], "ionisation_energy_hse06_eV": [5.92, 5.69], "electron_affinity_hse06_eV": [0.56, 0.33], "mean_tensile_surface_stress_averaged_over_directions_N_per_m": 0.0, "outer_atoms_move_out_from_slab_middle_A": [{"Cs": {"least": -0.28, "greatest": -0.01}}, {"Cs": -0.41}]}, "structure": {"cell": {"a": 28.416, "b": 8.59, "c": 13.624, "beta": 98.93}, "sites": [["Cs", "8f", 0.049, 0.2054, 0.9221], ["Cs", "8f", 0.1565, 0.1835, 0.6449], ["Cs", "8f", 0.159, 0.3238, 0.2961], ["La", "4c", 0.25, 0.25, 0], ["La", "4e", 0, 0.2985, 0.25], ["Br", "8f", 0.058, 0.2597, 0.4433], ["Br", "8f", 0.0606, 0.0561, 0.1798], ["Br", "8f", 0.0599, 0.444, 0.6991], ["Br", "8f", 0.1725, 0.038, 0.9171], ["Br", "8f", 0.17, 0.4511, 0.0308], ["Br", "8f", 0.2495, 0.1085, 0.197]], "relaxed_in": "r²SCAN+rVV10", "starting_structure": "a calculated one from the Materials Project", "slab": {"atoms": 80, "thickness_A": 28.1, "surface_cell": {"a": 8.59, "b": 13.62, "gamma": 90.0}}}, "ground_state": {"method": "r²SCAN+rVV10", "program": "dft", "energy_above_hull_meV_per_atom": 16, "magnetic_order": "none"}, "notes_on_the_results": {"notes": ["Those differ slightly, which adds to the error of any difference between the runs, and can by itself fail a check.", "The remaining notes are on the crystal's structure and ground state.", "Another structure of this formula, one built by analogy with a form of Cs₃LaI₆, in space group P4_2/m, lies 5 meV per atom below the crystal."]}, "run_times": {"this_property": ["The learned potential PET-OMat, first guess at the structure, which DFT may not use (40 atoms): 13 s on 4 vCPUs (Intel Xeon).", "The learned potential PET-OMat, screening and relaxations of candidate slabs, 3 runs (at most 128 atoms): from 1.9 min (1 face) to 9.0 min (16 faces) on 16 vCPUs (Intel Xeon), summing to 13 min.", "r²SCAN+rVV10 relaxation in a fixed cell, 7 runs (cell with vacuum): from 47 s (40 atoms, 4 k-points, 5 steps) to 4.5 min (160 atoms, 2 k-points, 9 steps) on 16 vCPUs (AMD EPYC), summing to 15 min.", "r²SCAN+rVV10 single point, 19 runs: from 12 s (40 atoms, 12 k-points) to 8.9 min (80 atoms, 28 k-points, cell with vacuum) on 16 vCPUs, summing to 36 min.", "r²SCAN+rVV10 single point with band energies, 5 runs: from 12 s (40 atoms, 6 k-points, bands at 1 k-point) to 6.5 min (160 atoms, 4 k-points, bands at 14 k-points, cell with vacuum) on 16 vCPUs (AMD EPYC), summing to 13 min.", "HSE06 single point (40 atoms, 4 k-points): 21 s on 32 vCPUs (AMD EPYC).", "HSE06 single point (40 atoms, 2 k-points, cell with vacuum): 45 s on 16 vCPUs (AMD EPYC).", "r²SCAN+rVV10 single point (80 atoms, 6 k-points, cell with vacuum): 13 min on 16 vCPUs (AMD EPYC).", "r²SCAN+rVV10 single point (80 atoms, 28 k-points, cell with vacuum): 12 min on 32 vCPUs (AMD EPYC).", "Together these used 31 vCPU-hours.", "These runs were for 7 cuts of its faces together."]}}